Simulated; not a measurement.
{"formula": "Ba4YMn3O12", "space_group": "R-3m", "property": "lattice thermal conductivity", "of": {"temperature_K": 300}, "method": {"name": "the phonons' Boltzmann equation with three-phonon, four-phonon and isotope scattering but none by electrons or spins, and wave-like tunnelling between branches, on forces from r²SCAN+U", "program": "The DFT code, phono3py 4.13 and FourPhonon 1.3, with our own scripts for the force constants", "known_error": "In our test on six metals, against the lattice's part in published calculations that have the electrons' scattering, three came within 15% and three were about 2 to 4 times too high, and four carbides and nitrides that we checked for their high values were 4 to 9 times too high."}, "notes": ["The crystal is taken as perfectly ordered, and any mixing of its elements on one kind of site, as in a solid solution, would usually lower the conductivity, and greatly if their masses differ widely.", "The conductivity is a mean over directions, for the perfect lattice as it is at 0 K, whether or not that survives to this temperature.", "The force constants were fitted to the forces in 36 randomly displaced supercells, without the long-range forces of Born charges, which need a gap.", "The strongest bonds set the cubic forces' share, which says little of a loosely held atom.", "The carriers' medians are weighted by the heat that each mode carries, and that of the free path needn't be the product of the other two. These medians follow whichever modes still carry the heat, so more scattering can raise them.", "Branches are counted from the lowest at each wavevector.", "The phonons' mesh has 441 wavevectors, and a listed mode's share of the heat is that of all its equivalent wavevectors together. The modes nearest Γ also stand for the longer waves that the mesh misses, so their shares, and those of the lowest frequencies, depend on the mesh. The four-phonon rates are sampled at random, so the lifetime and share of a mode that is scattered mostly that way can be far off.", "Tunnelling between branches is in the conductivity, and is left out of the shares of the heat and of the medians.", "An element's sites are numbered in the order in which the structure lists them.", "The heat capacity and the diffusivity too are the vibrations' alone.", "The supercells' electrons are smeared by 0.2 eV, which weakens any anomaly that comes from the Fermi surface.", "Wavevectors q are in the reciprocal axes of the conventional cell.", "The remaining notes are on the crystal's structure and ground state.", "r²SCAN+U can choose the wrong magnetic order, or give one to a crystal that really has none."], "caution": "Some of these results are doubtful; see the notes after them.", "structure": {"cell": {"a": 5.81, "c": 28.509}, "sites": [["Ba", "6c", 0, 0, 0.1304], ["Ba", "6c", 0, 0, 0.2834], ["Y", "3a", 0, 0, 0], ["Mn", "3b", 0, 0, 0.5], ["Mn", "6c", 0, 0, 0.4114], ["O", "18h", 0.1462, 0.8538, 0.4579], ["O", "18h", 0.1548, 0.8452, 0.622]], "relaxed_in": "r²SCAN+U (U = 1.7 eV on Mn)", "starting_structure": "a guess, made by putting other elements into another crystal's structure, and relaxing or resizing it with learned potentials"}, "values": {"conductivity_W_per_m_K": 2.0, "conductivity_by_axis_W_per_m_K": {"a": 2.0, "b": 2.0, "c": 2.0}, "isotopically_pure_conductivity_W_per_m_K": 2.0, "conductivity_in_100_nm_grains_W_per_m_K": 1.8, "conductivity_by_axis_within_one_100_nm_grain_W_per_m_K": {"a": 1.7, "b": 1.7, "c": 1.9}, "frequency_below_which_heat_is_carried_in_100_nm_grains_cm-1": {"50%": 76, "90%": 243}, "percent_of_heat_by_the_lowest_three_branches_in_100_nm_grains": 46, "lattice_thermal_diffusivity_mm2_per_s": 0.83, "isochoric_heat_capacity_MJ_per_m3_K": 2.42, "heat_carriers": {"median_free_path_nm": 7.4, "median_speed_km_per_s": 2.2, "median_lifetime_ps": 3.9, "percent_of_heat_capacity_that_carries_half_the_heat": 1.8}, "frequency_below_which_heat_is_carried_cm-1": {"50%": 63, "90%": 229}, "percent_of_heat_by_frequency_cm-1": {"0 to 50": 27, "50 to 100": 35, "100 to 150": 14, "150 to 200": 11, "200 to 250": 5, "250 to 300": 2, "300 to 350": 2, "over 350": 4}, "percent_of_heat_by_branch": {"1": 16, "2": 19, "3": 18, "4": 2, "5": 2, "6": 2, "7 to 60": 42}, "modes_that_carry_the_most_heat": [{"branch": 3, "at": "q = (1/7, 0, 0)", "equivalent_wavevectors": 6, "frequency_cm-1": 50, "speed_km_per_s": 4.4, "lifetime_ps": 10, "percent_of_heat": 5.0}, {"branch": 3, "at": "q = (0, 1/7, 1/3)", "equivalent_wavevectors": 6, "frequency_cm-1": 53, "speed_km_per_s": 4.2, "lifetime_ps": 8.5, "percent_of_heat": 3.4}, {"branch": 2, "at": "q = (1/7, 0, 0)", "equivalent_wavevectors": 6, "frequency_cm-1": 30, "speed_km_per_s": 3.0, "lifetime_ps": 14, "percent_of_heat": 3.2}, {"branch": 3, "at": "q = (1/7, 0, 1/3)", "equivalent_wavevectors": 6, "frequency_cm-1": 52, "speed_km_per_s": 4.2, "lifetime_ps": 6.6, "percent_of_heat": 2.7}, {"branch": 3, "at": "q = (0, 0, 1/3)", "equivalent_wavevectors": 2, "frequency_cm-1": 22, "speed_km_per_s": 5.4, "lifetime_ps": 31, "percent_of_heat": 2.6}, {"branch": 2, "at": "q = (0, 1/7, 1/3)", "equivalent_wavevectors": 6, "frequency_cm-1": 31, "speed_km_per_s": 2.9, "lifetime_ps": 12, "percent_of_heat": 2.4}, {"branch": 2, "at": "q = (1/7, 0, 1/3)", "equivalent_wavevectors": 6, "frequency_cm-1": 32, "speed_km_per_s": 3.0, "lifetime_ps": 8.7, "percent_of_heat": 1.8}, {"branch": 1, "at": "q = (0, 1/7, 1/3)", "equivalent_wavevectors": 6, "frequency_cm-1": 29, "speed_km_per_s": 3.0, "lifetime_ps": 8.7, "percent_of_heat": 1.7}], "heat_capacity_weighted_anharmonic_linewidth_percent_of_frequency": 2.3, "cubic_forces_at_classical_thermal_displacements_percent_of_harmonic": 17, "four_phonon_percent_of_heat_carrying_phonons_scattering": 16, "tunnelling_percent_of_conductivity": 16}, "ground_state": {"method": "r²SCAN+U", "program": "dft", "energy_above_hull_meV_per_atom": 12, "magnetic_order": "antiferromagnetic", "kind_of_order_is_decided_in_this_method": false}, "notes_on_the_results": {"notes": ["The forces are those of the antiferromagnetic state that was calculated, at 0 K. Its spins or orbitals then have less symmetry than the crystal, so the fit averages the force constants over their domains, and misses the harmonic forces by 3.8%. Heat that the spins carry is left out, and so is their scattering of phonons. That scattering would lower the lattice's part, above all where the spins are disordered.", "In r²SCAN+U the crystal has no gap, or one of under 0.1 eV. Heat that electrons carry, which is most of a good metal's, is left out, and so is their scattering of phonons. In our test, InAs, InSb and black phosphorus, whose calculated gaps are under 0.1 eV, came within 13% of their measured conductivities. Cu, TiC and θ-TaN came within 15% of the lattice's part in published calculations that have that scattering, but W was 4 times as high. Al was about 2 to 3.5 times as high as published even without it. TiN, HfN, TaC and NbC, which were checked for their high values, were 4 to 9 times as high as published lattice parts.", "The conductivity would be 19% higher without four-phonon scattering, and 1% lower in the relaxation-time approximation.", "Our own correction for the longest sound waves, which phono3py's mesh samples poorly, gives 9% of the conductivity.", "The grains' walls are taken to scatter every phonon. The conductivity in grains includes 0.32 W/(m K) of tunnelling, which was calculated again with the walls' scattering added to the modes' widths. The values by axis within one grain include tunnelling.", "Tunnelling isn't calculated again for the mean values without four-phonon scattering and with one isotope of each element, but is held at 0.32 W/(m K).", "By the fitted force constants, the lowest optical mode at Γ is 69 cm⁻¹, moving the atoms mostly perpendicular to c, with 45% of its kinetic energy on O (42% on O2), 44% on Ba (35% on Ba2) and 10% on Mn (10% on Mn2); and the lowest mode of the waves that double the cell, at q = (0, 0, 3/2), is 37 cm⁻¹, moving the atoms mostly perpendicular to c, with 45% of its kinetic energy on Ba (40% on Ba2), 27% on O (22% on O2), 14% on Y and 14% on Mn (14% on Mn2). Under 40 cm⁻¹ the fit can be off by tens of cm⁻¹, and can hide a weak instability. A mode can be low because its atoms are heavy, so these shares needn't show which atom is held most loosely.", "A separate calculation of its harmonic spectrum, by frozen waves, found no imaginary mode at its own wavevectors.", "The remaining notes are on the crystal's structure and ground state.", "The magnetic order is undecided, since the lowest states are too close to rank with confidence.", "In its magnetic order, a distortion strains the crystal by up to 0.5% and shifts atoms by up to 0.02 Å, which is averaged out in the structure that is given.", "The ground state's Fermi level lies about 0.1 eV below a gap of about 2.8 eV, with 2 holes between them for every 40 atoms. A functional without exact exchange, or a high symmetry, can spread out a carrier that the real crystal traps.", "The crystal comes out as a metal with its U, which suits insulators: a U favours moments, and an order of charges or orbitals that would open a gap can be missed."]}, "run_times": {"this_property": ["Drawing of randomly displaced supercells: 4 s on 4 vCPUs (AMD EPYC).", "r²SCAN+U single point, 37 runs (spin-polarised): from 4.4 min (120 atoms, 18 k-points) to 54 min (160 atoms, 18 k-points) on 16 vCPUs, summing to 10 h.", "r²SCAN+U single point, 3 runs (spin-polarised): from 13 min to 46 min (both of those: 200 atoms, 32 k-points) on 32 vCPUs (AMD EPYC), summing to 77 min.", "phono3py and FourPhonon, phonon Boltzmann transport with three-phonon scattering and randomly sampled four-phonon processes, after a fit of force constants to given forces (20 atoms, 441 three-phonon q-points): 7.4 min on 16 vCPUs (AMD EPYC).", "Together these used 204 vCPU-hours."]}}